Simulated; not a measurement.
{"formula": "CdZnS2", "space_group": "I-42d", "property": "band gap", "method": {"name": "HSE06, without phonons or spin–orbit coupling, but for the values that name the coupling", "program": "dft", "known_error": "In our tests on 150 semiconductors to which it gave 1 to 4 eV, HSE06 missed the measured gap by 0.3 eV on average, and was up to about 1 eV too narrow in ionic ones."}, "values": {"band_gap_eV": 2.6, "gap_type": "direct", "valence_top_at": "Γ", "conduction_bottom_at": "Γ", "least_direct_gap_eV": 2.6, "band_gap_with_spin_orbit_eV": 2.59}, "structure": {"cell": {"a": 5.661, "c": 11.117}, "sites": [["Cd", "4a", 0, 0, 0], ["Zn", "4b", 0, 0, 0.5], ["S", "8d", 0.2803, 0.25, 0.125]], "relaxed_in": "r²SCAN", "starting_structure": "a calculated one from the Alexandria database"}, "ground_state": {"method": "r²SCAN", "program": "dft", "energy_above_hull_meV_per_atom": 8, "band_gap_eV": 1.98, "magnetic_order": "none"}, "notes_on_the_results": {"notes": ["The gap with spin–orbit coupling is HSE06's, less the 0.01 eV that the coupling takes from the gap in r²SCAN on this structure."]}, "run_times": {"this_property": ["HSE06 single point (8 atoms, 75 k-points): 18 s on 16 vCPUs (AMD EPYC).", "r²SCAN+SOC single point with band energies (8 atoms, 75 k-points, with a search for the band edges over many further k-points): 33 s on 16 vCPUs (AMD EPYC).", "Together these used 14 vCPU-minutes.", "Of these, the runs added for a study of the band edges with spin–orbit coupling (methods run: r²SCAN+SOC) used 8.8 vCPU-minutes.", "A calculation may also rest on runs that weren't added for it."]}}